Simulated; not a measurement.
{"material": "P6₃/mmc Zr(10-11) on C2/c Cu₆Sn₅(110)", "family": "joints between two conductors", "design": {"substrate": "Cu6Sn5", "film": "Zr", "fit": 1}, "method": "One abrupt interface between two stoichiometric slabs in vacuum, at 0 K, with the film strained to the substrate. Indices are on the axes of each space group's standard setting. Each crystal was relaxed beforehand in r²SCAN+rVV10 in VASP. The learned potential PET-MAD ranked its faces and endings, and with D3 chose the arrangement, and but for magnetic metals and some other magnets set the film's thinning and inner displacements and each slab's far face, which DFT holds as they are. r²SCAN+rVV10 in our DFT code (PAW, 480 eV, dipole correction) relaxed up to 6 Å on each side of the interface, and the same atoms of each slab alone, for up to three pairs of endings. The values are those of the pair with the highest work of separation less the cost of its two cuts, which is the potential's less what the bare slabs gain in DFT.", "check_against_measurements": {"summary": "The works were compared with published values for 30 pairs. The 6 pairs of solid elements, whose values rest on estimated surface energies, were 0.27 J/m² off (root mean square), but the 24 of a metal on a carbide, nitride or boride, mostly measured as liquid drops and then raised by 28% (the median by which the solid metals' calculated surface energies exceed their liquids' measured surface tensions), were 1.3 J/m² too high on average, and their differences hardly beat predicting none (1.15 against 1.26 J/m²). The work functions of 41 faces, nearly all of elements, were 0.31 eV off, and 0.11 eV too low on average. Works between other compounds, and the distance, are unchecked. About a fifth of the library was added after this comparison: most of its magnets, ordered alloys and semimetals, every crystal of over 24 atoms, and those with Pr, Nd or a noble gas.", "properties": {"work of separation": {"bar": "missed, with an error in a change of 1.18 J/m², against a bar of 0.45 and 1.44 for predicting no change", "least_change_taken_as_resolved": "1.45 J/m²"}, "contact potential": {"bar": "missed, with an error in a change of 0.41 eV, against a bar of 0.30 and 0.82 for predicting no change", "least_change_taken_as_resolved": "0.45 eV"}}}, "warnings": ["Nothing tests how far the two crystals would react in time, or whether this interface could be grown. Other faces, endings or oxygen contents can give very different values."], "caution": "Some of these results are doubtful; see the notes after them.", "substrate": {"formula": "Cu6Sn5", "space_group": "C2/c", "lattice_lengths_A": [10.944, 7.237, 9.824], "face": "(110)", "cells_in_the_ending": 1, "outer_planes_before_relaxing": "Cu₂, Sn at 0.3 Å, Cu₂Sn₂ at 1.3 Å, Cu at 1.6 Å", "on_the_relaxed_bare_face": "each element's outermost atom lies at a depth of 0.0 Å for Sn and 0.2 Å for Cu", "bare_work_function_eV": 4.36}, "film": {"formula": "Zr", "space_group": "P6_3/mmc", "lattice_lengths_A": [3.236, 3.236, 5.14], "face": "(10-11)", "cells_in_the_ending": 1, "outer_planes_before_relaxing": "Zr, Zr at 0.4 Å, Zr at 2.5 Å, Zr at 2.9 Å", "note": "The lattice lengths are the unstrained crystal's, and the bare levels the strained film's.", "bare_work_function_eV": 3.99}, "fit": "7 cells of Zr(10-11) on 2 of Cu₆Sn₅(110), with [4-51-3] along [001], in 127.9 Å² and 158 atoms; the film is strained by −1.6% and −2.0% in the plane and +2.0% along its normal", "values": {"work_of_separation_J_per_m2": 3.07, "shortest_distance_across_A": 2.62, "contact_potential_eV": -0.37}, "standard_errors": {}, "definitions": {"work_of_separation_J_per_m2": "The energy to part the interface into two relaxed slabs, with the film still strained.", "shortest_distance_across_A": "The shortest distance between an atom of the substrate and one of the film.", "contact_potential_eV": "The film's work function less the substrate's, on the bare faces that join."}, "search": ["the learned potential PET-MAD, with D3's dispersion, relaxed 48 placings of 3 pairs of endings, and has a work of separation of 3.33 J/m² for this one", "Cu₆Sn₅ ends, before relaxing and in one cell of its face, in Cu₂, Sn at 0.3 Å, Cu₂Sn₂ at 1.3 Å, Cu at 1.6 Å", "Zr ends, before relaxing and in one cell of its face, in Zr, Zr at 0.4 Å, Zr at 2.5 Å, Zr at 2.9 Å"], "other_endings": ["in the same DFT with Cu₆Sn₅ ending in CuSn, Cu₂Sn₂ at 1.0 Å, Cu at 1.3 Å, Sn at 1.9 Å (the cut goes through a plane of Cu₂Sn, and leaves it partly filled, with CuSn), which ranks 0.14 J/m² behind: contact potential −0.46 eV and work of separation 2.93 J/m², with a bare work function of 4.44 eV for Cu₆Sn₅ and Zr–Cu nearest across (its joined cell's furthest atom, of Cu, moved 2.12 Å; less sure, for a rearranged joined cell)", "in the same DFT with Cu₆Sn₅ ending in Sn, CuSn at 0.7 Å, CuSn at 1.1 Å, Cu₂Sn₂ at 2.1 Å, which ranks 0.49 J/m² behind: contact potential −0.43 eV and work of separation 2.58 J/m², with a bare work function of 4.42 eV for Cu₆Sn₅ and Zr–Cu nearest across (its joined cell's furthest atom, of Sn, moved 0.73 Å)"], "bonding": "shortest distance across 2.62 Å (Zr–Cu, the film's atom first); contacts within 1.17 times their covalent radii and 0.7 Å of both atoms' shortest: Zr–Cu 27.4 per nm² at 2.62–3.43 Å, Zr–Sn 16.4 per nm² at 2.86–3.43 Å", "structure": {"cell_A": [[1.225, 9.747, 0.0], [-13.12, 0.0, 0.0], [0.0, 0.0, 36.0]], "symbols": "Sn Sn Cu Cu Sn Sn Sn Cu Cu Cu Sn Cu Cu Sn Cu Cu Cu Sn Sn Sn Cu Cu Sn Sn Cu Cu Sn Sn Sn Cu Cu Cu Sn Cu Cu Sn Cu Cu Cu Sn Sn Sn Cu Cu Sn Sn Cu Cu Sn Sn Sn Cu Cu Cu Sn Cu Cu Sn Cu Cu Cu Sn Sn Sn Cu Cu Sn Sn Cu Cu Sn Sn Sn Cu Cu Cu Sn Cu Cu Sn Cu Cu Cu Sn Sn Sn Cu Cu Zr Zr Zr Zr Zr Zr Zr Zr Zr Zr Zr Zr Zr Zr Zr Zr Zr Zr Zr Zr Zr Zr Zr Zr Zr Zr Zr Zr Zr Zr Zr Zr Zr Zr Zr Zr Zr Zr Zr Zr Zr Zr Zr Zr Zr Zr Zr Zr Zr Zr Zr Zr Zr Zr Zr Zr Zr Zr Zr Zr Zr Zr Zr Zr Zr Zr Zr Zr Zr Zr", "substrate_atoms": 88, "positions_from_the_learned_potential_A": [[-4.9, 4.54, 6.54], [-1.74, 3.84, 6.94], [-5.26, 7.02, 7.45], [-6.03, 2.31, 7.51], [-3.81, 0.71, 7.44], [1.06, 9.49, 8.16], [-1.09, 6.55, 8.26], [-3.25, 8.09, 8.55], [-3.88, 3.14, 8.63], [-1.66, 1.82, 8.7], [-4.31, 5.66, 9.38], [-1.3, 9.21, 9.61], [-1.94, 4.33, 9.71], [-6.17, 3.03, 10.06], [-2.26, 6.9, 10.65], [-0.05, 5.58, 10.79], [-0.68, 0.63, 10.83], [-3.06, 1.97, 10.88], [-3.71, 9.1, 11.0], [-0.19, 8.04, 11.89], [-4.53, 6.54, 11.91], [-5.34, 1.69, 12.21], [-2.29, 4.88, 12.35], [-5.69, 4.41, 13.06], [-2.56, 7.51, 13.18], [-3.42, 2.77, 13.5], [-1.21, 1.21, 13.43], [-4.17, 0.18, 14.19], [-4.84, 7.16, 14.52], [-0.66, 8.56, 14.49], [-1.35, 3.73, 14.55], [-5.66, 2.39, 14.68], [-1.76, 6.27, 15.52], [-6.57, 0.11, 15.55], [-6.03, 4.96, 15.79], [-3.67, 3.67, 16.08], [0.35, 7.22, 16.79], [-3.93, 6.03, 17.03], [-4.56, 1.23, 16.66], [-0.45, 3.13, 17.02], [-0.67, 9.61, 17.02], [-3.84, 8.64, 17.29], [-1.82, 7.16, 18.19], [-2.69, 2.14, 17.88], [-11.46, 4.54, 6.54], [-8.3, 3.84, 6.94], [-11.82, 7.02, 7.45], [-12.59, 2.31, 7.51], [-10.37, 0.71, 7.44], [-5.5, 9.49, 8.16], [-7.65, 6.55, 8.26], [-9.81, 8.09, 8.55], [-10.44, 3.14, 8.63], [-8.22, 1.82, 8.7], [-10.87, 5.66, 9.38], [-7.86, 9.21, 9.61], [-8.5, 4.33, 9.71], [-12.73, 3.03, 10.06], [-8.82, 6.9, 10.65], [-6.61, 5.58, 10.79], [-7.24, 0.63, 10.83], [-9.62, 1.97, 10.88], [-10.27, 9.1, 11.0], [-6.75, 8.04, 11.89], [-11.09, 6.54, 11.91], [-11.9, 1.69, 12.21], [-8.85, 4.88, 12.35], [-12.21, 4.32, 12.97], [-9.12, 7.48, 13.16], [-9.94, 2.71, 13.42], [-7.7, 1.23, 13.4], [-10.71, 0.2, 14.2], [-11.4, 7.09, 14.47], [-7.19, 8.56, 14.41], [-7.9, 3.72, 14.61], [-12.32, 2.28, 14.72], [-8.32, 6.34, 15.5], [-11.74, 9.57, 15.41], [0.59, 4.95, 15.56], [-10.25, 3.46, 15.89], [-6.09, 7.26, 16.88], [-10.74, 5.75, 17.0], [-11.59, 1.22, 16.97], [-6.83, 2.62, 17.06], [-7.68, 9.38, 16.8], [-10.37, 8.26, 17.42], [-8.55, 4.73, 17.6], [-9.22, 1.97, 17.7], [-10.3, 7.56, 29.46], [-7.55, 9.1, 29.12], [-9.98, 9.55, 27.15], [-8.53, 1.31, 26.68], [-8.1, 8.79, 24.57], [-11.22, 8.88, 24.21], [-8.93, 1.05, 22.04], [-9.38, 8.14, 21.78], [0.86, 8.46, 19.66], [-10.42, 0.33, 19.43], [-4.5, 8.95, 29.46], [-2.98, 0.74, 29.12], [-5.41, 1.2, 27.15], [-2.73, 2.7, 26.68], [-3.53, 0.43, 24.57], [-6.65, 0.53, 24.21], [-3.1, 2.37, 21.96], [-3.68, 9.45, 21.83], [-7.1, 0.24, 19.19], [-4.88, 2.39, 19.38], [0.07, 0.6, 29.46], [-10.3, 2.14, 29.12], [-12.73, 2.59, 27.15], [-10.05, 4.09, 26.68], [-10.85, 1.82, 24.57], [-0.85, 1.92, 24.21], [-10.46, 3.86, 22.03], [-12.05, 1.14, 21.82], [-0.75, 1.74, 19.6], [-11.17, 3.29, 18.95], [-7.25, 1.99, 29.46], [-4.5, 3.53, 29.12], [-6.94, 3.98, 27.15], [-4.25, 5.48, 26.68], [-5.06, 3.22, 24.57], [-8.17, 3.31, 24.21], [-4.48, 5.17, 21.88], [-6.25, 2.51, 21.89], [-8.24, 3.22, 19.81], [-5.87, 4.98, 18.82], [-1.45, 3.38, 29.46], [-11.82, 4.92, 29.12], [-1.14, 5.38, 27.15], [-11.57, 6.88, 26.68], [-12.38, 4.61, 24.57], [-2.37, 4.71, 24.21], [-12.03, 6.61, 22.09], [-0.52, 4.01, 21.67], [-2.72, 4.52, 19.24], [0.1, 5.55, 19.03], [-8.77, 4.78, 29.46], [-6.03, 6.31, 29.12], [-8.46, 6.77, 27.15], [-5.78, 8.27, 26.68], [-6.58, 6.0, 24.57], [-9.7, 6.1, 24.21], [-6.28, 8.09, 22.01], [-7.67, 5.44, 21.77], [-10.07, 5.96, 19.7], [-7.64, 7.37, 19.14], [-2.98, 6.17, 29.46], [-0.23, 7.71, 29.12], [-2.66, 8.16, 27.15], [0.02, 9.66, 26.68], [-0.78, 7.39, 24.57], [-3.9, 7.49, 24.21], [-0.43, 9.45, 22.17], [-1.84, 6.84, 21.33], [-4.43, 7.25, 19.68], [-2.11, 9.6, 19.55]], "relaxed_positions_A": [[-4.9, 4.54, 6.54], [-1.74, 3.84, 6.94], [-5.26, 7.02, 7.45], [-6.03, 2.31, 7.51], [-3.81, 0.71, 7.44], [1.06, 9.49, 8.16], [-1.09, 6.55, 8.26], [-3.25, 8.09, 8.55], [-3.88, 3.14, 8.63], [-1.66, 1.82, 8.7], [-4.31, 5.66, 9.38], [-1.3, 9.21, 9.61], [-1.94, 4.33, 9.71], [-6.17, 3.03, 10.06], [-2.26, 6.9, 10.65], [-0.05, 5.58, 10.79], [-0.68, 0.63, 10.83], [-3.06, 1.97, 10.88], [-3.71, 9.1, 11.0], [-0.19, 8.04, 11.89], [-4.53, 6.54, 11.91], [-5.34, 1.69, 12.21], [-2.29, 4.88, 12.35], [-5.7, 4.43, 13.06], [-2.58, 7.53, 13.19], [-3.44, 2.79, 13.5], [-1.21, 1.22, 13.42], [-4.17, 0.2, 14.2], [-4.87, 7.2, 14.52], [-0.66, 8.57, 14.48], [-1.34, 3.75, 14.54], [-5.67, 2.41, 14.69], [-1.76, 6.26, 15.54], [-6.57, 0.15, 15.58], [-6.01, 5.0, 15.79], [-3.68, 3.69, 16.09], [0.36, 7.28, 16.78], [-3.92, 6.04, 17.08], [-4.59, 1.24, 16.7], [-0.41, 3.03, 16.96], [-0.75, 9.59, 17.02], [-3.84, 8.62, 17.29], [-1.8, 7.18, 18.23], [-2.68, 2.15, 17.85], [-11.46, 4.54, 6.54], [-8.3, 3.84, 6.94], [-11.82, 7.02, 7.45], [-12.59, 2.31, 7.51], [-10.37, 0.71, 7.44], [-5.5, 9.49, 8.16], [-7.65, 6.55, 8.26], [-9.81, 8.09, 8.55], [-10.44, 3.14, 8.63], [-8.22, 1.82, 8.7], [-10.87, 5.66, 9.38], [-7.86, 9.21, 9.61], [-8.5, 4.33, 9.71], [-12.73, 3.03, 10.06], [-8.82, 6.9, 10.65], [-6.61, 5.58, 10.79], [-7.24, 0.63, 10.83], [-9.62, 1.97, 10.88], [-10.27, 9.1, 11.0], [-6.75, 8.04, 11.89], [-11.09, 6.54, 11.91], [-11.9, 1.69, 12.21], [-8.85, 4.88, 12.35], [-12.21, 4.32, 12.97], [-9.12, 7.49, 13.16], [-9.96, 2.73, 13.43], [-7.71, 1.27, 13.41], [-10.74, 0.19, 14.2], [-11.4, 7.12, 14.48], [-7.2, 8.6, 14.4], [-7.9, 3.75, 14.63], [-12.32, 2.25, 14.71], [-8.33, 6.38, 15.53], [-11.76, 9.58, 15.48], [0.59, 4.97, 15.57], [-10.26, 3.49, 15.88], [-6.1, 7.28, 16.93], [-10.75, 5.79, 17.02], [-11.47, 1.2, 16.91], [-6.8, 2.7, 17.08], [-7.67, 9.39, 16.82], [-10.36, 8.27, 17.48], [-8.56, 4.73, 17.59], [-9.16, 1.99, 17.65], [-10.31, 7.5, 29.5], [-7.56, 9.04, 29.16], [-10.0, 9.5, 27.2], [-8.54, 1.25, 26.73], [-8.12, 8.73, 24.62], [-11.23, 8.83, 24.25], [-8.97, 1.01, 22.15], [-9.43, 8.13, 21.8], [0.89, 8.48, 19.7], [-10.39, 0.39, 19.46], [-4.51, 8.89, 29.5], [-2.99, 0.69, 29.16], [-5.43, 1.14, 27.2], [-2.74, 2.64, 26.73], [-3.55, 0.37, 24.62], [-6.66, 0.47, 24.25], [-3.12, 2.32, 22.05], [-3.69, 9.42, 21.87], [-7.08, 0.27, 19.19], [-4.85, 2.45, 19.36], [0.06, 0.54, 29.5], [-10.31, 2.08, 29.16], [-12.75, 2.53, 27.2], [-10.06, 4.03, 26.73], [-10.87, 1.77, 24.62], [-0.86, 1.86, 24.25], [-10.53, 3.76, 22.07], [-12.12, 1.06, 21.86], [-0.77, 1.78, 19.61], [-11.16, 3.27, 18.91], [-7.26, 1.93, 29.5], [-4.51, 3.47, 29.16], [-6.95, 3.93, 27.2], [-4.27, 5.43, 26.73], [-5.07, 3.16, 24.62], [-8.18, 3.26, 24.25], [-4.43, 5.12, 21.95], [-6.26, 2.45, 21.9], [-8.24, 3.22, 19.84], [-5.89, 5.04, 18.86], [-1.46, 3.32, 29.5], [-11.84, 4.86, 29.16], [-1.15, 5.32, 27.2], [-11.59, 6.82, 26.73], [-12.39, 4.55, 24.62], [-2.39, 4.65, 24.25], [-12.01, 6.57, 22.15], [-0.57, 4.01, 21.7], [-2.7, 4.55, 19.27], [0.12, 5.55, 19.01], [-8.79, 4.72, 29.5], [-6.04, 6.26, 29.16], [-8.47, 6.71, 27.2], [-5.79, 8.21, 26.73], [-6.59, 5.94, 24.62], [-9.71, 6.04, 24.25], [-6.31, 8.06, 22.06], [-7.7, 5.41, 21.84], [-10.05, 5.85, 19.75], [-7.67, 7.4, 19.18], [-2.99, 6.11, 29.5], [-0.24, 7.65, 29.16], [-2.68, 8.1, 27.2], [0.01, 9.6, 26.73], [-0.8, 7.34, 24.62], [-3.91, 7.43, 24.25], [-0.46, 9.41, 22.2], [-1.83, 6.85, 21.4], [-4.42, 7.26, 19.74], [-2.13, 9.62, 19.59]], "largest_force_eV_per_A": 0.051}, "notes_on_the_results": {"warnings": ["The joined cell has rearranged, moving an atom of Cu in Cu₆Sn₅ by 2.3 Å, and another search could end elsewhere.", "Alone, the slab of Cu₆Sn₅ has rearranged, moving an atom of Cu by 2.8 Å. Its bare levels are that slab's, and the work is measured against it."]}, "run_times": ["structure search with the learned potential PET-MAD and D3 (158 atoms): 530 s on 16 vCPUs (AMD EPYC).", "r²SCAN+rVV10 relaxation of a slab in our DFT code, 7 runs (70 to 158 atoms): 80 to 678 s each on 16 vCPUs (AMD EPYC, Intel Xeon).", "r²SCAN+rVV10 single point of a slab in our DFT code, 3 runs (158 atoms): 332 to 496 s each on 60 vCPUs (AMD EPYC, Intel Xeon).", "r²SCAN+rVV10 single point of a slab in our DFT code, 4 runs (70 to 88 atoms): 222 to 278 s each on 16 vCPUs (AMD EPYC, Intel Xeon)."]}